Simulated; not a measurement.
{"formula": "Ti3Al2", "space_group": "R-3m", "property": "electric field gradients and quadrupole couplings", "method": {"name": "r²SCAN", "program": "dft", "known_error": "In our tests on 74 crystals, none a known magnet or with a U, 83 quadrupole couplings lay typically 10% from the measured ones, but small ones can be far off, and in four salts with nearly degenerate d orbitals Fe's Mössbauer splittings were mostly 1.6 to 3 times too large."}, "notes": ["The gradients are for atoms at rest. Vzz is the tensor's principal value of largest size. A coupling is the size of eQVzz/h, for the isotope's tabulated quadrupole moment Q (Stone, IAEA, INDC(NDS)-0833, 2021). A site's number counts its element's sites in the structure's order.", "The gradients are those of the magnetic state, whose order, uneven filling of the orbitals or slight distortion can give a site a gradient or an asymmetry that the structure's symmetry forbids. Where it makes a site's atoms differ, the largest is given. An NQR line leaves out the hyperfine field of that order, which would split it.", "The remaining notes are on the crystal's structure and ground state.", "r²SCAN can give a metal moments that are too large, or that the real one lacks, and can choose the wrong order."], "caution": "Some of these results are doubtful; see the notes after them.", "values": {"sites": {"Ti1": {"Vzz_1e21_V_per_m2": -4.41, "asymmetry": 0.0, "isotope": "49Ti", "quadrupole_coupling_size_MHz": 26.3, "highest_NQR_line_MHz": 5.64}, "Ti2": {"Vzz_1e21_V_per_m2": 0.46, "asymmetry": 0.0, "isotope": "49Ti", "quadrupole_coupling_size_MHz": 2.76, "highest_NQR_line_MHz": 0.592}, "Al": {"Vzz_1e21_V_per_m2": 1.37, "asymmetry": 0.0, "Vzz_axis": "along c (along its bonds to Al and Ti)", "isotope": "27Al", "quadrupole_coupling_size_MHz": 4.87, "highest_NQR_line_MHz": 1.46}}}, "structure": {"cell": {"a": 4.481, "c": 14.232}, "sites": [["Ti", "3a", 0, 0, 0], ["Ti", "6c", 0, 0, 0.2007], ["Al", "6c", 0, 0, 0.4058]], "relaxed_in": "r²SCAN", "starting_structure": "a calculated one from the Alexandria database"}, "ground_state": {"method": "r²SCAN", "program": "dft", "energy_above_hull_meV_per_atom": 32, "magnetic_order": "ferromagnetic"}, "notes_on_the_results": {"notes": ["By Löwdin's projections, Al's p orbital along the axis of Vzz holds 0.80 electrons, and the two across it 0.92 each on average. These counts move charge from anions to cations, so they compare only between sites with like neighbours, and to about 0.03 electron. In our tests an imbalance of under 0.2 electron followed the gradient poorly.", "At Ti1 and Ti2, a coarser mesh of k-points may change the gradient by up to a quarter, or by 0.04 × 10²¹ V/m² where it is small.", "The remaining notes are on the crystal's structure and ground state.", "Learned potentials relaxed some other structures of this formula and put them higher, and DFT didn't calculate them, so one may still be lower."]}, "run_times": {"this_property": ["r²SCAN single point with electric field gradients, 2 runs (5 atoms, spin-polarised): 19 s (2,560 k-points) and 30 s (5,400 k-points) on 16 vCPUs (AMD EPYC).", "r²SCAN single point (5 atoms, 1,350 k-points, spin-polarised): 38 s on 4 vCPUs (AMD EPYC).", "Together these used 16 vCPU-minutes."]}}